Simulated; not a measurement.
{"property": "adsorption energy", "adsorbate": "AcOH", "adsorbate_name": "acetic acid", "adsorbate_formula": "C2H4O2", "surface": "a free sheet of graphene", "series": ["Adsorption of AcOH on layered materials, changing the material"], "definition": "The energy of the slab with one adsorbate, less those of the relaxed clean slab and the free adsorbate, so that a negative one means binding. It has no zero-point, thermal or spin–orbit term.", "method": "Plane-wave PAW DFT, with a dipole correction and Gaussian smearing of 0.2 eV, extrapolated to none. r²SCAN+rVV10 relaxed the slabs at a cutoff of 570 eV with a shifted 3×3 mesh. rev-vdW-DF2 and RPBE-D3 are self-consistent single points on those structures, at 510 eV. D3 is the dftd3 library's, with zero damping for RPBE. The free adsorbate is in a box, at Γ with 0.01 eV of smearing. The DFT code's cutoffs are the middle of a smooth edge, and its single points have its search for lower electronic states. The slab's runs have no spin.", "slab": "The sheet has the bulk crystal's lattice, and one atom is held so that it can't drift. Its cell has 50 C, and one adsorbate on one side, which is 0.77 per nm².", "search": "The learned potential PET-MAD with D3 and another learned potential proposed poses from 240 starts and 48 further moves. DFT took a few steps in 10 trials, and went on to relax 4. The search was for the whole molecule, and didn't look for its reactions, whose products may lie much lower. Starts were put in contact, so a barrier may lie between the gas and a structure here.", "known_errors": "Against 9 measured energies of hydrocarbons, N₂ and CO on graphite or graphene, r²SCAN+rVV10 passed our check. It missed them by 0.01 eV on average (3% of their mean), and changes between like cases by 0.02 eV (7%). The other methods' errors in the energies were 6% in rev-vdW-DF2 and 6% in RPBE-D3. In 76 adsorptions of molecules on silicon and, less often, its oxide and nitride, mostly weak ones, the mean differences from our values corrected to CCSD(T) were 8% (0.05 eV) for r²SCAN+rVV10, 10% for rev-vdW-DF2, 12% for ωB97M-V, 15% for RPBE-D3 and 17% for HSE06-D3. In 70 random cases, two searches that were at least as thorough as this one differed by over 0.05 eV in five (by up to 1.2 eV, or about 50%), and in a sixth only one of them found a minimum with the molecule whole. So a lower structure is missed in a few per cent or more. In 25 cases, 1.3 to 2 times the area moved the energy by 0.02 eV on average (1%), and 0.19 at most. In 27 cases on nine crystalline faces, a slab half as thick again moved it by 0.01 eV on average (1%) and 0.08 at most, but on rutile TiO₂(110) the thickness moved it by up to 0.3 eV (12%).", "adsorption_energy_eV": {"r²SCAN+rVV10": -0.33, "rev-vdW-DF2": -0.3, "RPBE-D3": -0.28}, "agreement": "The 3 functionals agree on the sign. They span 0.05 eV, or 15% of r²SCAN+rVV10's value.", "in_r²SCAN+rVV10": {"geometry": {"about": "A bond here is a distance within 0.4 Å of the sum of two covalent radii, or 0.3 Å with H.", "binding": "No atom of it is within bonding distance of the surface, and it has no ordinary hydrogen bond.", "pair_that_comes_nearest_to_a_bond_ang": {"adsorbate C to surface C": 3.22}, "height_of_its_lowest_O_over_the_outermost_C_ang": 3.02, "its_most_changed_bonds_free_and_adsorbed_ang": {"C–H": [[1.09, 1.092], [1.085, 1.086], [1.091, 1.09]], "C–O": [[1.203, 1.205], [1.356, 1.355]], "O–H": [[0.968, 0.969]]}, "largest_move_in_the_slab_but_for_H_ang": {"C": 0.05}, "shortest_distance_to_its_periodic_images_ang": 8.37}, "parts_of_the_energy_eV": {"straining_the_slab": 0.0, "straining_the_adsorbate": 0.0, "joining_the_two_in_those_shapes": -0.33}, "rVV10's_term_within_the_whole_eV": -0.2, "bader_charges_e": {"net_on_the_adsorbate's_atoms": -0.01}, "dipole_of_the_free_adsorbate_debye": 1.77, "work_function_clean_and_covered_eV": [4.27, 4.22], "structure": {"about": "In Å, from the slab's nearest atom, with z along the outward normal.", "cell_ang": [[12.274, 0.0, 0.0], [-6.137, 10.629, 0.0], [0.0, 0.0, 21.0]], "adsorbate": ["C -1.69 1.01 3.39", "C -1.55 2.49 3.16", "O -2.45 3.28 3.03", "O -0.25 2.86 3.14", "H -1.02 0.46 2.73", "H -2.73 0.72 3.22", "H -1.41 0.78 4.41", "H -0.24 3.82 2.99"], "nearest_atoms_of_the_slab": ["C 0.00 0.00 0.00", "C -1.23 -0.71 0.00", "C 0.00 4.25 0.00", "C 0.00 1.42 -0.01", "C -2.45 0.00 0.00", "C -1.23 3.54 -0.02", "C -2.46 4.25 -0.01", "C -1.23 2.13 -0.02", "C -2.46 1.42 -0.01", "C -3.68 3.54 0.00", "C 1.23 3.54 0.00", "C -3.68 2.13 0.00", "C 0.00 5.67 0.01", "C 1.23 2.12 0.00", "C -3.68 -0.71 0.01", "C 1.23 -0.71 0.01", "C -1.23 -2.13 0.01", "C -2.45 5.67 0.00"]}}, "orbital_levels_from_the_vacuum_eV": {"about": "An empty level within 1.2 eV of the vacuum is left out.", "r²SCAN+rVV10": {"free_adsorbate": {"highest_filled": -6.82}}}, "runs_below": "They are those on the slab with its adsorbate, and any that ran out of memory. The references' had like inputs, and are left out with their warnings. The first steps were stopped after six on purpose, which the DFT code can call a failure.", "run_times": ["relaxations with a learned potential, and not DFT (58 atoms): 29 s on one shared H100.", "search for poses with the learned potential PET-MAD-S 1.6.0 and D3 (58 atoms): 988 s on 16 vCPUs (AMD EPYC).", "r²SCAN+rVV10 first steps from several poses in the DFT code, 3 runs (58 atoms): 248 to 476 s each on 8 vCPUs (AMD EPYC).", "r²SCAN+rVV10 relaxation, 4 runs (58 atoms): 55 to 449 s each on 8 vCPUs (AMD EPYC).", "r²SCAN+rVV10 single point (58 atoms): 97 s on 8 vCPUs (AMD EPYC).", "rev-vdW-DF2 and RPBE single points (58 atoms): 50 s on 8 vCPUs (AMD EPYC)."]}